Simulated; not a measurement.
{"formula": "La3Rh2Zn9", "space_group": "Immm", "property": "electric field gradients and quadrupole couplings", "method": {"name": "r²SCAN", "program": "dft", "known_error": "In our tests on 74 crystals, 83 quadrupole couplings of various elements lay typically 10% from the measured ones, and within 25% four times in five, though small ones can be far off."}, "notes": ["The gradients are for atoms at rest. Vzz is the tensor's principal value of largest size. A coupling is the size of eQVzz/h, for the isotope's tabulated quadrupole moment Q (Stone, IAEA, INDC(NDS)-0833, 2021). A site's number counts its element's sites in the structure's order."], "caution": "Some of these results are doubtful; see the notes after them.", "structure": {"cell": {"a": 4.429, "b": 9.325, "c": 12.763}, "sites": [["La", "2a", 0, 0, 0], ["La", "4i", 0, 0, 0.3058], ["Rh", "4h", 0, 0.186, 0.5], ["Zn", "2d", 0.5, 0, 0.5], ["Zn", "8l", 0, 0.2838, 0.1202], ["Zn", "8l", 0, 0.3535, 0.3396]], "relaxed_in": "r²SCAN", "starting_structure": "a calculated one from the Alexandria database"}, "values": {"sites": {"La1": {"Vzz_1e21_V_per_m2": -5.87, "asymmetry": 0.58, "Vzz_axis": "along b", "isotope": "139La", "quadrupole_coupling_size_MHz": 29.2, "highest_NQR_line_MHz": 6.05}, "La2": {"Vzz_1e21_V_per_m2": 4.1, "asymmetry": 0.94, "Vzz_axis": "along b (towards a neighbouring Zn)", "isotope": "139La", "quadrupole_coupling_size_MHz": 20.4, "highest_NQR_line_MHz": 3.96}, "Rh": {"Vzz_1e21_V_per_m2": -4.7, "asymmetry": 0.92}, "Zn1": {"Vzz_1e21_V_per_m2": -1.06, "asymmetry": 0.16, "isotope": "67Zn", "quadrupole_coupling_size_MHz": 3.13, "highest_NQR_line_MHz": 0.933}, "Zn2": {"Vzz_1e21_V_per_m2": 5.08, "asymmetry": 0.86, "isotope": "67Zn", "quadrupole_coupling_size_MHz": 15.0, "highest_NQR_line_MHz": 4.06}, "Zn3": {"Vzz_1e21_V_per_m2": -3.89, "asymmetry": 0.62, "isotope": "67Zn", "quadrupole_coupling_size_MHz": 11.5, "highest_NQR_line_MHz": 3.23}}}, "ground_state": {"method": "r²SCAN", "program": "dft", "energy_above_hull_meV_per_atom": 65, "magnetic_order": "none"}, "notes_on_the_results": {"notes": ["At Rh, Zn1, Zn2 and Zn3, a coarser mesh of k-points may change the gradient by up to a quarter, or by 0.04 × 10²¹ V/m² where it is small.", "Where the asymmetry is near 1, Vzz's sign and axis say little."]}, "run_times": {"this_property": ["r²SCAN single point with electric field gradients, 2 runs (14 atoms): 13 s (400 k-points) and 16 s (675 k-points) on 16 vCPUs (AMD EPYC)."]}}